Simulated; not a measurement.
{"formula": "NaNiZr2F11", "space_group": "C2/m", "property": "phonon spectrum", "method": {"name": "harmonic phonons by finite displacements in r²SCAN+U", "program": "Our DFT code for the forces and phonopy 4.13 for the interpolation, with our own scripts for the force constants and sums", "known_error": "In our tests of r²SCAN, 11 of 136 crystals with a measured structure had an imaginary mode, and in 7 crystals whose lowest mode was at 20i to 73i cm⁻¹, VASP's lay within 9 cm⁻¹ of it."}, "notes": ["The force constants are from frozen waves at 8 distinct wavevectors, on a superlattice that is at least 11 Å across.", "Its magnetic state has less symmetry than its space group, as has any distortion that comes with it, which can split modes, and where it makes two kinds of one named point, the softer is listed.", "The LO–TO splitting is from Born charges and ε∞ found by perturbation theory in our DFT code with PBEsol+U, on the crystal as relaxed in PBEsol+U, with a U of 6.2 eV on Ni, so the longitudinal modes and the highest frequency are less sure than the rest.", "The optical frequencies at Γ are without the shift of the longitudinal modes.", "The zone's boundary is listed only where a wave doubles the cell.", "The dispersion's lines are in the reciprocal axes of the conventional cell, and run from Γ up to the wave that doubles the primitive cell. A point with * is interpolated, which is least sure for the lowest branches, and can make a real mode imaginary. At ζ = 0 the longitudinal modes have their shift for that direction. The moments make some equivalent directions unlike. Each line is only one of those, and its indices don't say which.", "A negative frequency is an imaginary one.", "Wavevectors q are in the reciprocal axes of the conventional cell.", "The remaining notes are on the crystal's structure and ground state.", "In our tests on five chlorides and bromides, the gap in r²SCAN with a U was up to 1.5 eV too narrow. We have tested no fluoride, whose gap may be several eV too narrow.", "r²SCAN+U can choose the wrong magnetic order, or give one to a crystal that really has none."], "caution": "Some of these results are doubtful; see the notes after them.", "values": {"has_imaginary_modes": true, "most_imaginary_frequency_cm-1": -71, "most_imaginary_at": "q = (1/2, 1/2, 1/2)", "highest_frequency_cm-1": 675, "optical_frequencies_at_gamma_cm-1": [-66, 12, 16, 81, 85, 104, 114, 121, 138, 141, 148, 156, 180, 185, 199, 209, 219, 223, 223, 228, 234, 248, 251, 273, 292, 304, 308, 338, 361, 381, 405, 406, 438, 439, 457, 472, 515, 521, 556, 588, 613, 636], "highest_longitudinal_frequency_at_gamma_cm-1": 675, "frequencies_at_zone_boundary_cm-1": {"q = (1/2, 1/2, 1/2)": [-71, 5, 62, 75, 86, 90, 96, 102, 119, 120, 138, 140, 150, 150, 177, 185, 192, 203, 210, 212, 213, 221, 230, 233, 247, 248, 279, 299, 300, 301, 309, 339, 391, 410, 412, 423, 474, 475, 489, 527, 559, 565, 602, 621, 644], "q = (1/2, 1/2, 0)": [-68, -28, 67, 72, 72, 80, 95, 113, 116, 128, 131, 134, 139, 148, 163, 166, 189, 196, 199, 204, 213, 220, 231, 245, 245, 265, 270, 278, 293, 308, 348, 363, 372, 405, 405, 457, 469, 474, 477, 530, 542, 549, 617, 625, 642], "q = (1, 0, 0)": [-65, -28, 42, 49, 70, 97, 103, 110, 113, 127, 130, 139, 152, 153, 157, 164, 182, 185, 196, 199, 204, 217, 232, 234, 239, 250, 272, 299, 321, 333, 341, 362, 380, 406, 407, 438, 441, 473, 513, 517, 530, 575, 585, 620, 638], "q = (1, 0, 1/2)": [-52, 12, 51, 89, 92, 96, 105, 121, 130, 130, 135, 136, 139, 147, 157, 166, 168, 180, 191, 209, 212, 218, 224, 224, 261, 289, 298, 300, 304, 316, 319, 334, 400, 400, 410, 429, 448, 451, 516, 523, 540, 566, 598, 614, 657], "q = (0, 0, 1/2)": [-45, -8, 37, 58, 58, 67, 74, 86, 94, 117, 122, 139, 145, 150, 169, 174, 183, 203, 220, 223, 228, 232, 236, 236, 252, 274, 275, 280, 298, 319, 330, 335, 399, 400, 427, 449, 450, 454, 489, 514, 522, 599, 602, 623, 657]}, "dispersion_cm-1": {"(ζ, 0, 0)": {"ζ = 0": [-66, 0, 0, 0, 12, 16, 81, 85, 104, 114, 121, 138, 141, 148, 156, 180, 185, 199, 209, 222, 223, 223, 234, 245, 251, 261, 273, 295, 304, 308, 338, 361, 381, 405, 406, 438, 439, 457, 473, 521, 532, 588, 613, 629, 676], "ζ = 1/2*": [-64, -25, 36, 36, 71, 77, 90, 104, 109, 114, 126, 136, 139, 141, 156, 160, 179, 192, 203, 213, 218, 224, 230, 243, 246, 273, 283, 297, 301, 315, 341, 361, 381, 406, 407, 439, 439, 468, 484, 519, 542, 564, 608, 630, 655], "ζ = 1": [-65, -28, 42, 49, 70, 97, 103, 110, 113, 127, 130, 139, 152, 153, 157, 164, 182, 185, 196, 199, 204, 217, 232, 234, 239, 250, 272, 299, 321, 333, 341, 362, 380, 406, 407, 438, 441, 473, 513, 517, 530, 575, 585, 620, 638]}, "(0, ζ, 0)": {"ζ = 0": [-66, 0, 0, 0, 12, 16, 81, 85, 106, 114, 122, 138, 141, 148, 180, 185, 188, 199, 209, 219, 223, 228, 230, 234, 248, 251, 273, 292, 304, 309, 338, 365, 381, 405, 405, 439, 457, 472, 515, 521, 556, 580, 588, 613, 636], "ζ = 1/2*": [-70, -24, 57, 70, 76, 87, 100, 112, 114, 122, 124, 141, 141, 148, 167, 169, 194, 202, 208, 215, 219, 219, 229, 230, 240, 244, 254, 272, 307, 320, 347, 365, 372, 404, 405, 452, 462, 474, 515, 528, 548, 562, 588, 623, 634], "ζ = 1": [-65, -28, 42, 49, 70, 97, 103, 110, 113, 127, 130, 139, 152, 153, 157, 164, 182, 185, 196, 199, 204, 217, 232, 234, 239, 250, 272, 299, 321, 333, 341, 362, 380, 406, 407, 438, 441, 473, 513, 517, 530, 575, 585, 620, 638]}, "(0, 0, ζ)": {"ζ = 0": [-57, 0, 0, 0, 12, 35, 81, 85, 104, 116, 121, 138, 141, 156, 168, 180, 185, 202, 209, 219, 223, 223, 234, 238, 249, 251, 273, 295, 308, 338, 339, 361, 381, 405, 438, 439, 441, 457, 493, 515, 521, 588, 613, 619, 653], "ζ = 1/4*": [-51, 19, 28, 33, 46, 74, 76, 81, 102, 105, 114, 141, 146, 154, 171, 175, 182, 203, 209, 220, 224, 226, 238, 243, 256, 262, 269, 289, 304, 326, 338, 344, 392, 402, 431, 445, 446, 456, 491, 514, 522, 592, 608, 622, 655], "ζ = 1/2": [-45, -8, 37, 58, 58, 67, 74, 86, 94, 117, 122, 139, 145, 150, 169, 174, 183, 203, 220, 223, 228, 232, 236, 236, 252, 274, 275, 280, 298, 319, 330, 335, 399, 400, 427, 449, 450, 454, 489, 514, 522, 599, 602, 623, 657]}}, "density_of_states": {"bin_width_cm-1": 40, "percent_of_modes": [1, 6, 10, 11, 8, 13, 7, 7, 4, 3, 6, 5, 2, 5, 3, 4, 2], "percent_imaginary": 4.1}, "mean_frequency_cm-1": null, "zero_point_energy_meV_per_atom": null, "vibrational_entropy_J_per_K_mol_atoms": null, "isochoric_heat_capacity_J_per_K_mol_atoms": null}, "structure": {"cell": {"a": 9.087, "b": 6.686, "c": 7.756, "beta": 116.34}, "sites": [["Na", "2a", 0, 0, 0], ["Ni", "2c", 0, 0, 0.5], ["Zr", "4i", 0.4926, 0, 0.7631], ["F", "2d", 0, 0.5, 0.5], ["F", "4g", 0, 0.3271, 0], ["F", "4i", 0.2443, 0, 0.6497], ["F", "4i", 0.2677, 0, 0.1076], ["F", "8j", 0.0174, 0.203, 0.3145]], "relaxed_in": "r²SCAN+U (U = 2.4 eV on Ni)", "starting_structure": "a measured one from the Crystallography Open Database"}, "ground_state": {"method": "r²SCAN+U", "program": "our DFT code", "energy_above_hull_meV_per_atom": 8, "magnetic_order": "antiferromagnetic"}, "notes_on_the_results": {"notes": ["There are imaginary modes at 8 of the 8 wavevectors that were calculated. The lowest calculated mode is 71i cm⁻¹ at q = (1/2, 1/2, 1/2). It has 94% of its kinetic energy on Na, and moves the atoms mostly along c. Na moves furthest. So the crystal would distort at 0 K, unless zero-point motion prevents it. Heat can make such a structure stable, which harmonic phonons can't show.", "The sums over the modes don't count as values, since they need every mode to be real. With every imaginary mode, which is 4.1% of all, taken as a real one of the same size, the sums over the zone give a mean frequency of 274 cm⁻¹, a zero-point energy of 51.0 meV per atom, and at 298 K an entropy of 26.4 and a heat capacity of 21.0 J/(K·mol of atoms). The lowest gap in the spectrum runs from 365 to 372 cm⁻¹.", "The forces are those of its calculated antiferromagnetic order at 0 K."]}, "run_times": {"this_property": ["Our DFT code, r²SCAN+U single point, 226 runs (spin-polarised): from 20 s (30 atoms, 32 k-points) to 1.7 min (60 atoms, 16 k-points) on 16 vCPUs, summing to 3.0 h.", "Our DFT code, PBEsol+U single point, 2 runs (30 atoms, spin-polarised): 11 s (24 k-points) and 20 s (105 k-points) on 16 vCPUs (AMD EPYC).", "Our DFT code, PBEsol+U relaxation (30 atoms, 24 k-points, spin-polarised, 6 steps): 14 s on 16 vCPUs (AMD EPYC).", "Our DFT code, PBEsol+U single point with band energies, 2 runs (30 atoms, 105 k-points, spin-polarised): 51 s (bands at 108 k-points) and 63 s (bands at 89 k-points) on 16 vCPUs (AMD EPYC).", "Our DFT code, PBEsol+U DFPT permittivity and Born charges with their ground state (30 atoms, 24 k-points, further k-points of its own for the field's response, spin-polarised): 72 s on 16 vCPUs (AMD EPYC).", "phonopy, phonon spectrum and thermal properties from given force constants (15 atoms): 7 s on 4 vCPUs (AMD EPYC).", "phonopy, phonon density of states from given force constants (15 atoms): 3 s on 4 vCPUs (AMD EPYC).", "phonopy, phonon dispersion from given force constants (15 atoms): 1 s on 4 vCPUs (AMD EPYC).", "Together these used 49 vCPU-hours."]}}